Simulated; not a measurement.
{"formula": "AuPS2", "space_group": "Pm", "property": "one free layer's structure and bands, and the energy to peel it off the crystal", "method": {"name": "r²SCAN+rVV10, with HSE06 for the gap that is marked so", "program": "dft", "known_error": "In our tests its exfoliation energies lay within the wide scatter of measurements for three crystals and 35% under the one measurement for a fourth, the gaps of 11 monolayers were on average a fifth narrower than tunnelling spectra give on a substrate (which itself narrows them), and the ionisation energies of three dichalcogenides were within 0.15 eV of the usual values on a substrate, so that with the narrow gaps their affinities came out 0.4 to 0.6 eV too large, while wide-gap BN's ionisation energy was 1.5 eV too small. Those tests were all without HSE06."}, "notes": ["A layer's two faces differ, and the crystal's layers all point one way, so the free layer's energy includes that of the field across it, which the crystal lacks.", "X lies along the layer's a, and Y along its b.", "The layer is polar, so its ionisation energies and affinities are for its lower face and then its upper one, by the heights in its structure.", "The layer's other figures leave out spin–orbit coupling.", "The layer was relaxed with about 14 Å of vacuum between its images, keeping its symmetry, and wasn't tested for distortions or unstable vibrations. Its cell is converged to about 0.3% by its stress, with any steps made between relaxations in fixed cells.", "The space group and the ground state are the bulk crystal's, as are the sizes of the errors in the later notes, though their warnings about the method hold for the layer too."], "caution": "Some of these results are doubtful; see the notes after them.", "structure": {"free_layer": {"layer_group_in_its_standard_setting": "pm11", "cell": {"a": 3.217, "b": 5.498, "gamma": 90.0}, "columns": ["element", "x", "y", "height_Å"], "atoms": [["Au", 0.0, 0.1945, -0.56], ["P", 0.0, 0.8027, 0.12], ["S", 0.0, 0.5847, -1.48], ["S", 0.5, 0.7123, 1.48]], "relaxed_in": "r²SCAN+rVV10"}, "bulk_crystal": {"cell": {"a": 5.527, "b": 3.224, "c": 5.314, "beta": 112.23}, "sites": [["Au", "1a", 0, 0, 0], ["P", "1a", 0.3426, 0, 0.866], ["S", "1a", 0.6802, 0, 0.1903], ["S", "1b", 0.3376, 0.5, 0.5914]], "relaxed_in": "r²SCAN+rVV10", "starting_structure": "a calculated one from the Alexandria database"}}, "values": {"exfoliation_energy_meV_per_Å2": 21.4, "exfoliation_energy_meV_per_atom": 95, "layer_band_gap_eV": 1.06, "layer_gap_is_direct": false, "layer_least_direct_gap_eV": 1.2, "layer_valence_top_at": "Y", "layer_conduction_bottom_at": "Γ", "layer_band_gap_hse06_eV": 1.68, "layer_band_gap_with_spin_orbit_eV": 1.05, "layer_ionisation_energy_eV": [5.28, 5.01], "layer_electron_affinity_eV": [4.22, 3.95], "layer_step_in_vacuum_level_eV": 0.27, "layer_magnetic_order": "none", "layer_thickness_between_outermost_nuclei_Å": 2.96, "layer_strain_when_freed_percent": {"least": -0.5, "greatest": -0.2}, "layer_spacing_in_the_crystal_Å": 4.92, "shortest_contact_between_layers_Å": 3.39}, "ground_state": {"method": "r²SCAN+rVV10", "program": "dft", "energy_above_hull_meV_per_atom": 23, "magnetic_order": "none"}, "notes_on_the_results": {"notes": ["Where the edges lie is less sure than the gap, since other valleys may come close.", "In HSE06, by the DFT code, at the same positions and without spin–orbit coupling or a dipole correction, the layer's gap is 1.68 eV, indirect by 0.15 eV. The crystal's gap in HSE06 is 1.44 eV.", "In the DFT code's r²SCAN+rVV10, with no dipole correction, the layer's gap is 1.05 eV with spin–orbit coupling and 1.06 eV without.", "The shortest contact between the crystal's layers is Au–S, which may be partly a chemical bond, unlike those in the van der Waals crystals of our tests.", "The remaining notes are on the crystal's structure and ground state.", "At its size, the gap in r²SCAN+rVV10 is typically 20 to 40% too narrow, by our tests, and can be under half the real one."]}, "run_times": {"this_property": ["r²SCAN+rVV10 single point, 6 runs (4 atoms): from 9 s (35 k-points, cell with vacuum) to 18 s (480 k-points) on 4 vCPUs (AMD EPYC), summing to 82 s.", "r²SCAN+rVV10 relaxation in a fixed cell, 4 runs (4 atoms, 60 k-points, cell with vacuum): from 16 s (4 steps) to 24 s (6 steps) on 4 vCPUs (AMD EPYC), summing to 77 s.", "r²SCAN+rVV10 single point with band energies, 6 runs (4 atoms): from 15 s (35 k-points, bands at 37 k-points, cell with vacuum) to 21 s (30 k-points, bands at 73 k-points) on 4 vCPUs (AMD EPYC), summing to 1.8 min.", "HSE06 single point with band energies, 2 runs (4 atoms): 17 s (180 k-points, bands at 7 k-points) and 22 s (70 k-points, bands at 6 k-points) on 16 vCPUs (AMD EPYC).", "r²SCAN+rVV10+SOC single point with band energies (4 atoms, 18 k-points, bands at 13 k-points): 24 s on 4 vCPUs (AMD EPYC).", "Together these used 30 vCPU-minutes."]}}